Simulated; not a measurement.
{"formula": "Be2Ge2As3P", "space_group": "C2", "property": "Pockels effect", "method": {"name": "r²SCAN perturbation theory for χ⁽²⁾, the Raman tensors, the Born charges and the vibrations at Γ, in a clamped cell at 0 K and at low optical frequency", "program": "The DFT code, with our own scripts for combining those by Veithen, Gonze and Ghosez's formula", "known_error": "In our tests on three crystals whose gaps in r²SCAN are under 1.5 eV, CdSe's r was 0.9 times the measured one, GaAs's 1.4 times, and CuCl's had the wrong sign."}, "notes": ["r is in Voigt's notation, with x along a, y along b and z normal to both. Symmetry gives the entries that aren't listed, and all change sign in the inverted crystal.", "Each largest value is over all polarisations of the light and directions of the field. The field's sense, which isn't given, is the one that makes r positive, and its parts' signs follow that.", "A field E changes the refractive index n by −n³rE/2.", "The electrons' and the ions' parts are given for the six largest entries only."], "values": {"largest_r_pm_per_V": 1.6, "largest_n3r_pm_per_V": 57.3, "largest_n3r_over_the_permittivity_along_the_field_pm_per_V": 4.81, "of_the_largest_r": {"light_polarised": "at θ = 70° from z and φ = 141° from x", "field": "at θ = 76° from z and φ = 145° from x", "electrons_part_pm_per_V": 2.07, "ions_part_pm_per_V": -0.48, "clamped_permittivity_along_the_field": 11.9, "vibrations_that_give_most": [{"frequency_cm-1": 524, "part_pm_per_V": -0.32, "kinetic_energy": "89% on Be"}, {"frequency_cm-1": 157, "part_pm_per_V": 0.29, "kinetic_energy": "62% on As and 30% on Ge"}, {"frequency_cm-1": 366, "part_pm_per_V": -0.18, "kinetic_energy": "77% on P and 20% on Ge"}]}, "r_pm_per_V": {"r61": 1.01, "r12": 0.99, "r41": -0.97, "r63": -0.84, "r43": -0.84, "r52": -0.84, "r32": -0.73, "r22": 0.1}, "electrons_parts_pm_per_V": {"r61": 1.37, "r12": 1.34, "r41": -1.05, "r63": -1.06, "r43": -1.0, "r52": -1.05}, "ions_parts_pm_per_V": {"r61": -0.36, "r12": -0.35, "r41": 0.08, "r63": 0.21, "r43": 0.16, "r52": 0.21}, "refractive_indices_for_light_polarised": {"at θ = 27° from z and φ = 0° from x": 3.246, "along b": 3.281, "at θ = 63° from z and φ = 180° from x": 3.307}}, "structure": {"cell": {"a": 11.984, "b": 5.35, "c": 5.342, "beta": 116.46}, "sites": [["Be", "4c", 0.1216, 0, 0.8631], ["Ge", "4c", 0.1235, 0.4864, 0.379], ["As", "2a", 0, 0.7696, 0], ["As", "4c", 0.2501, 0.2428, 0.2199], ["P", "2b", 0, 0.2189, 0.5]], "relaxed_in": "r²SCAN", "starting_structure": "a calculated one from the Open Quantum Materials Database"}, "ground_state": {"method": "r²SCAN", "program": "dft", "energy_above_hull_meV_per_atom": 3, "magnetic_order": "none"}, "notes_on_the_results": {"notes": ["The electrons' response keeps r²SCAN's own gap, which is about 0.9 eV on its k-mesh, though a mesh can miss the band edges. The cell is clamped, as above its acoustic resonances, so the part that a piezoelectric strain adds is left out.", "The product n³r is largest for about the same light and field as r.", "The ratio of n³r to the clamped permittivity along the field is largest for about the same light and field as r.", "The remaining notes are on the crystal's structure and ground state.", "At its size, the gap in r²SCAN is typically 20 to 40% too narrow, by our tests, and can be under half the real one."]}, "run_times": {"this_property": ["r²SCAN DFPT Raman tensors and χ⁽²⁾ with their ground state (8 atoms, 5×5×5 k-mesh, 10×10×10 k-mesh for the density and further k-points of its own for the field's response): 11 min on 16 vCPUs (AMD EPYC).", "r²SCAN DFPT Γ-point phonons, permittivity and Born charges with their ground state (8 atoms, 128 k-points, 432-point k-mesh for the density and further k-points of its own for the field's response): 1.8 min on 16 vCPUs (AMD EPYC).", "Together these used 3.3 vCPU-hours."]}}